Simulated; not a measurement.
{"formula": "Cu3Ga3Te4Se2", "space_group": "C2", "property": "self-trapping of a carrier as a small polaron", "of": {"carrier": "hole"}, "method": {"name": "r²SCAN+rVV10 supercell at one k-point, searched from several distortions in PBEsol, with the carrier's self-interaction avoided by taking its energy from an orbital of the distorted, neutral cell and its forces from a run with a twentieth of it", "program": "VASP 6.6.1, with our DFT code for the permittivities", "known_error": "In 34 cases in oxides and halides, of which only three were free holes, it agreed with measurement on whether a carrier traps itself."}, "notes": ["Only a few of the crystal's bonds and sites were distorted, so a trap elsewhere isn't ruled out.", "The values leave out spin–orbit coupling.", "The remaining notes are on the crystal's structure and ground state.", "r²SCAN+rVV10 puts Cu's and Ag's filled d levels too high, so such a compound's gap is typically 0.6 to 1.1 eV too narrow, and can close.", "With spin–orbit coupling a gap in r²SCAN+rVV10 is usually too narrow, so it needn't be nearer the real one than the gap without."], "caution": "The crystal's structure or ground state is in some doubt; see the notes after the results.", "structure": {"cell": {"a": 35.382, "b": 5.875, "c": 5.86, "beta": 99.27}, "sites": [["Cu", "4c", 0.0363, 0, 0.2854], ["Cu", "4c", 0.1253, 0.5145, 0.3844], ["Cu", "4c", 0.2057, 0.5201, 0.9399], ["Ga", "4c", 0.0385, 0.498, 0.7887], ["Ga", "4c", 0.1246, 0.9961, 0.865], ["Ga", "4c", 0.2066, 0.9907, 0.4686], ["Te", "4c", 0.0812, 0.2501, 0.5629], ["Te", "4c", 0.0811, 0.7529, 0.0913], ["Te", "4c", 0.1663, 0.2633, 0.1652], ["Te", "4c", 0.2499, 0.2538, 0.7637], ["Se", "2a", 0, 0.2501, 0], ["Se", "2b", 0, 0.7478, 0.5], ["Se", "4c", 0.1649, 0.7494, 0.6637]], "relaxed_in": "r²SCAN+rVV10", "starting_structure": "a calculated one from the Materials Project"}, "values": {"trapping_energy_eV": 0.0}, "ground_state": {"method": "r²SCAN+rVV10", "program": "our DFT code", "energy_above_hull_meV_per_atom": 17, "magnetic_order": "none"}, "notes_on_the_results": {"notes": ["The supercell has 96 atoms, and its images lie 11.7 Å apart. In that cell, at one mean-value k-point, away from Γ, VASP relaxed eight starting distortions with PBEsol, in which none bound the hole, and then the likeliest of them with r²SCAN+rVV10. In r²SCAN+rVV10, at that k-point, the undistorted cell's highest filled orbital is 47% on Cu, 35% on Te, 12% on Se and 6% on Ga, counting only what lies within spheres about the atoms.", "No self-trapped hole was found. From the likeliest starting structure it spread too far to count as localised in both functionals, even when the forces that it exerts on the atoms were artificially increased. So the trapping energy is given as 0. A large polaron, wider than the cell, isn't ruled out.", "A starting distortion around a single atom was calculated for Cu, Te and Se, and for no other element. A lower state may have been missed, since the starting structures covered two of the three sites of Cu, one of the four sites of Te and one of the three sites of Se.", "The remaining notes are on the crystal's structure and ground state.", "The ground state's band edges weren't searched for again with spin–orbit coupling, so its gap with that may be too wide."]}, "run_times": {"this_property": ["Our DFT code, r²SCAN single point (24 atoms, 20 k-points): 29 s on 4 vCPUs (AMD EPYC 9R45).", "Our DFT code, r²SCAN single point (24 atoms, 80 k-points): 26 s on 16 vCPUs (AMD EPYC).", "Our DFT code, r²SCAN single point with band energies, 2 runs (24 atoms, 42 k-points): 65 s (bands at 5 k-points) and 5.1 min (bands at 62 k-points) on 4 vCPUs (Intel Xeon).", "Our DFT code, r²SCAN DFPT Γ-point phonons, permittivity and Born charges with their ground state (24 atoms, 80 k-points, further k-points of its own for the field's response): 12 min on 16 vCPUs (AMD EPYC)."]}}